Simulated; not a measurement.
{"formula": "ScAl3N4", "space_group": "Cm", "property": "orbital make-up of the electronic states", "method": {"name": "r²SCAN, with Löwdin's projections of the states", "program": "our DFT code", "known_error": "In our tests on 61 crystals, our DFT code and VASP agreed within 0.05 eV on a centre and 1 point on a share nine times in ten, but another choice of orbitals often changes a share by 10 to 60% of itself, and typically moves a centre by 0.1 eV, or by 0.3 for an early metal's d and 0.7 for a metal's p."}, "notes": ["Our DFT code projects the states on free atoms' orbitals, made orthogonal by Löwdin's method, and our own script averages over energy, so counts and shares are approximate.", "A shell's centre is the mean energy of the middle 80% of its filled states, over all its element's atoms, and its marks are the means around their 10% and 90% points. Its count includes its share of the bonds, so a formally empty shell has one too.", "What a shell has below the lowest energy that is counted, as in the 2s bands of N, O and F, is left out, so its count can be short.", "Energies are from the valence-band top, and states are counted down to −12 eV. A shell may have gaps between its marks, so its centre is a mean and needn't be a level. Weight in a distant band can pull a mark far out, and the centre too.", "The shares of the highest filled and the lowest empty state are means over any states that are degenerate with them. Those within 0.3 eV can differ, since a flatter band nearby can outweigh that state.", "The rest of the states lies in shells that aren't named, such as most elements' outer s, or in no orbital, as between the atoms. At the lowest empty state it is so large that the named shells are a poor description. Most metals' empty p shells aren't projected on, so their neighbours' counts and shares take in part of that weight.", "The d shell of Sc is wide enough to take in part of the neighbours' states, so its weight in the filled states can be too high.", "The remaining notes are on the crystal's structure and ground state.", "The gap in r²SCAN is typically 20 to 30% too narrow, by our tests."], "values": {"filled_shells": {"Sc 3d": {"electrons_per_atom": 1.4, "centre_eV": -1.73, "lower_mark_eV": -4.3, "upper_mark_eV": -0.3}, "Al 3p": {"electrons_per_atom": 0.8, "centre_eV": -2.74, "lower_mark_eV": -4.7, "upper_mark_eV": -1.0}, "N 2p": {"electrons_per_atom": 4.5, "centre_eV": -1.89, "lower_mark_eV": -4.4, "upper_mark_eV": -0.3}}, "shares_within_0.3_eV_of_the_valence_band_top_percent": {"N 2p": 86, "Sc 3d": 9, "Al 3p": 1, "the rest": 4}, "shares_within_0.3_eV_of_the_conduction_band_bottom_percent": {"Sc 3d": 54, "Al 3p": 16, "N 2p": 6, "the rest": 24}, "shares_of_the_highest_filled_state_percent": {"N 2p": 86, "Sc 3d": 10, "Al 3p": 1, "the rest": 4}, "shares_of_the_lowest_empty_state_percent": {"Al 3p": 4, "Sc 3d": 3, "N 2p": 2, "the rest": 91}}, "structure": {"cell": {"a": 11.564, "b": 3.205, "c": 5.596, "beta": 118.94}, "sites": [["Sc", "2a", 0, 0, 0], ["Al", "2a", 0.2402, 0, 0.8994], ["Al", "2a", 0.4946, 0, 0.4882], ["Al", "2a", 0.7479, 0, 0.4151], ["N", "2a", 0.052, 0, 0.6956], ["N", "2a", 0.3007, 0, 0.2941], ["N", "2a", 0.5628, 0, 0.2479], ["N", "2a", 0.7946, 0, 0.7943]], "relaxed_in": "r²SCAN", "starting_structure": "an ordered model of a disordered alloy, made by putting other elements into a structure from the Materials Project or the Crystallography Open Database and relaxing it with the learned potential PET-OMat"}, "ground_state": {"method": "r²SCAN", "program": "our DFT code", "energy_above_hull_meV_per_atom": 157, "magnetic_order": "none"}, "run_times": {"this_property": ["Our DFT code, r²SCAN single point with density of states (8 atoms, 320 k-points, 3,888-point k-mesh for the density of states): 18 s on 16 vCPUs (AMD EPYC)."]}}